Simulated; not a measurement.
{"formula": "Zr2MnZn16", "space_group": "R3m", "property": "magnetic ground state among collinear orders", "method": {"name": "r²SCAN", "program": "dft", "known_error": "On metals of V to Ni other than oxides and halides in our tests, it told rightly whether a magnet has a net moment or is an antiferromagnet in 82 of 96, made strong magnets' net moments 14% too large on average, and gave moments to 13 of 22 that have no magnetic order. Its competing phases and elements may have used any of our builds. Put on one zero, their energies agreed within 0.13 meV per atom in nine of ten, but about one magnetic run in fifty ended in another state."}, "notes": ["The moments are spins alone, and a site's is that within a sphere whose radius is about 0.4 of its atom's shortest bond.", "A label such as Zr1 counts that element's sites, in the structure's order.", "Plain r²SCAN's moments in the antiferromagnetic metals that we tested were about right where the measured ones are large, but 1 to 2 μB too high where those are about 2 μB or less. Plain r²SCAN also gives moments, small or large, to many metals that have no magnetic order."], "caution": "Some of these results are doubtful; see the notes after them.", "values": {"magnetic_order": "antiferromagnetic", "kind_of_order_is_decided_in_this_method": true, "net_moment_μB_per_formula_unit": 0.0, "site_moments_μB": {"Zr1": [0.25, -0.25], "Zr2": [0.25, -0.25], "Mn": [3.79, -3.79]}, "list_of_orders": [{"order": "the ground state's order (spins opposed in all of the Mn–Mn pairs at 6.59 Å)", "energy_meV_per_magnetic_atom": -36}, {"order": "parallel spins", "energy_meV_per_magnetic_atom": 0}, {"order": "spins opposed in 2/3 of the Mn–Mn pairs at 6.59 Å", "energy_meV_per_magnetic_atom": 12.6}, {"order": "spins opposed in 1/3 of the Mn–Mn pairs at 6.59 Å", "energy_meV_per_magnetic_atom": 36}]}, "structure": {"cell": {"a": 8.72, "c": 12.775}, "sites": [["Zr", "3a", 0, 0, 0], ["Zr", "3a", 0, 0, 0.3285], ["Mn", "3a", 0, 0, 0.5634], ["Zn", "3a", 0, 0, 0.7688], ["Zn", "9b", 0.1642, 0.8358, 0.1422], ["Zn", "9b", 0.1666, 0.8334, 0.4936], ["Zn", "9b", 0.1751, 0.8249, 0.8427], ["Zn", "18c", 0.0357, 0.3688, 0.3263]], "relaxed_in": "r²SCAN", "starting_structure": "a calculated one from the Alexandria database"}, "ground_state": {"method": "r²SCAN", "program": "dft", "energy_above_hull_meV_per_atom": 15}, "notes_on_the_results": {"notes": ["By their coarse meshes of k-points, the list's energies can be several meV off.", "Spins are opposed in all of the Mn–Mn pairs at 6.59 Å and in none at 8.72 Å. The spins form alternating (001) layers, 4.3 Å apart. With its spins parallel, the net moment is 3.85 μB per formula unit, which counts the spin outside the spheres too.", "This is the lowest state found from four collinear starts. The list's distances and energies, per Mn, are from rougher runs with fewer k-points, on the structure relaxed from parallel spins. With the two compared states relaxed and with the full k-points, this state lies 49 meV per Mn below parallel spins."]}}